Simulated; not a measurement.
{"formula": "ZrSnTe", "space_group": "P4/nmm", "property": "vacancy", "of": {"defect": "Sn vacancy", "charge": 0}, "method": {"name": "r²SCAN supercell, relaxed in a fixed cell", "program": "dft", "known_error": "In 25 pure metals the vacancy's energy was 0.3 eV from the measured one on average and up to 1.1 eV off; no alloy or metallic compound was checked, and of magnetic compounds only two oxides, whose O vacancies were 0.3 and 0.9 eV too high."}, "notes": ["It is in a supercell of 48 atoms that repeats every 11.6 Å.", "In the compound the chemical potential of Sn is at most its element's, and wherever it is lower, the vacancy costs less by as much.", "The values leave out spin–orbit coupling."], "values": {"formation_energy_with_its_atom_put_in_its_element_eV": 0.95, "the_same_with_no_atom_moved_eV": 1.49, "element_as": "grey Sn (space group Fd-3m)", "change_of_net_moment_muB": 0.0}, "structure": {"origin_choice": 2, "cell": {"a": 4.095, "c": 8.785}, "sites": [["Zr", "2c", 0.25, 0.25, 0.2635], ["Sn", "2a", 0.75, 0.25, 0], ["Te", "2c", 0.25, 0.25, 0.6198]], "relaxed_in": "r²SCAN", "starting_structure": "a calculated one from the Materials Project"}, "ground_state": {"method": "r²SCAN", "program": "dft", "energy_above_hull_meV_per_atom": 0, "magnetic_order": "none"}, "notes_on_the_results": {"notes": ["Relaxing moves the nearest atoms: 4 Sn by 0.20 Å inwards; 4 Zr by 0.07 Å outwards.", "A learned potential (PET-OMat) gave DFT its first guess, and found no other low minimum by pushing the atoms around this vacancy."]}, "run_times": {"this_property": ["The learned potential PET-OMat, relaxations of a supercell with a vacancy (47 atoms, 1 defect position): 23 s on 16 vCPUs (AMD EPYC).", "r²SCAN relaxation in a fixed cell, 2 runs (16 k-points): 25 s (48 atoms, 4 steps) and 33 s (47 atoms, 5 steps) on 16 vCPUs (AMD EPYC).", "r²SCAN single point, 3 runs (47 atoms): from 33 s (16 k-points, spin-polarised) to 68 s (5×5×5 k-mesh) on 16 vCPUs (AMD EPYC), summing to 2.3 min.", "r²SCAN single point, 3 runs: from 6 s (6 atoms, 128 k-points) to 45 s (47 atoms, 16 k-points) on 4 vCPUs (AMD EPYC), summing to 68 s.", "Together these used 63 vCPU-minutes.", "Its runs, timed or not, include those on the perfect crystal, but not any shared ones behind its element's energy."]}}